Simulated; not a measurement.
{"step": "H2O* + O* → 2 OH*", "face": "Mo(111)", "about": "Part of a network of reactions for the thermal atomic layer deposition of Mo on itself. The slab was cut from the crystal at rev-vdW-DF2's lattice (a = 3.149 Å), and is 9.7 Å thick, with its lowest 50% of atoms held. In rev-vdW-DF2 its surface energy is 8% above that of the lowest face that was tried, (110). In rev-vdW-DF2's tests of this slab with Cl, CO and an adatom, a finer k-mesh than the energies' moved an energy of adsorption by up to 0.03 eV (1.5%), a wider cell (where the site was the same) by 0.010 eV (0.6%), and more held layers by 0.06 eV (3.7%), where the percentages are of those energies' mean size.", "method": "Plane-wave PAW DFT in our DFT code. rev-vdW-DF2 made the structures and vibrations, from starts that learned potentials proposed, and r²SCAN+rVV10, optB88-vdW and RPBE are single points on those structures. optB88-vdW is close kin to rev-vdW-DF2, so their agreement shows little, and RPBE has no dispersion, so it binds large fragments too weakly. A star marks what is adsorbed. Each fragment is alone in its cell on a clean face, where a film that grows is crowded and rough. Energies are electronic, with no zero-point energy unless they say so. The slab is Mo84, with its lowest 42 atoms held, in a cell of 1.20 nm² by 25 Å, with a dipole correction. Its k-mesh is 2×2 shifted for structures and 3×3 shifted for energies, which are extrapolated from a Gaussian smearing of 0.2 eV. Each energy had a search for lower electronic states. rev-vdW-DF2's also tested for a magnet, and the other methods have spin only where it found one. Wavenumbers are with the slab held still, so by the reduced mass the stretch of a bond to one of its atoms is too low, by up to about half where that atom is much the lighter. Reactants and products are each at their lowest found, and apart, from runs that aren't among those timed here. Atoms count as bonded within 1.22 times the sum of their covalent radii plus 0.1 Å, and hollows of different stacking aren't told apart.", "search": "The learned potential PET-MAD began 18 scans and 40 guesses with the bonds half made, and refined the lowest, which it also tried at 24 other places. Another learned potential climbed from 32 copies of the lowest tops. DFT tried 2 of the lowest paths, and a lower one may exist. Moves between sites and conformers are taken to be faster than the step. One calculator jumped between all these structures, which is the likely cause of any warning on its trajectory's energy.", "known_errors": ["Against 15 barriers of small molecules on Ru, Rh, Ir and NiAl, derived from measurements (three are those of functionals that match molecular beams, one of them RPBE), the mean absolute error was 0.41 eV (46% of the mean size) in rev-vdW-DF2, 0.50 (55%) in r²SCAN+rVV10, 0.35 (39%) in optB88-vdW and 0.16 (18%) in RPBE. On average rev-vdW-DF2 put the 7 from the gas 0.56 eV (77%) too low, the 5 splittings on the surface 0.29 eV (31%) too low and the 3 recombinations 0.28 eV (22%) too high. In rev-vdW-DF2, 29 differences between them of over 0.2 eV (0.87 on average) were 58% off, and 86% had the right sign. So rev-vdW-DF2 missed our pass mark (0.2 eV and 25%, with differences under 50% off and 85% right in sign). RPBE met it. Trends between faces are barely tested. No measured case had a halogen, a precursor or a large ligand, or was on Mo or a silicide.", "A random 162 steps were searched again on PET-MAD alone, about three times as hard and from another seed. In rev-vdW-DF2 its top was over 0.1 eV lower (about 14% of a typical barrier) in 24, and that much higher in 11. Only 10 of the lower ones were converged saddles that lead to the products, and those were at most 0.5 eV lower.", "As a test of the program alone, VASP made r²SCAN+rVV10 single points on the same structures for 1099 steps of smaller fragments without spin. Its barriers differed from our DFT code's by a mean 0.004 eV (0.6% of their mean size), and by at most 0.03."], "outcome": "The top is a saddle that was converged on DFT's forces, with a negative curvature along its mode. DFT relaxations from its two sides gave the structures before and after it. Those could stop at 0.05 eV/Å, so either may be a shelf and no true minimum.", "top_above_the_reactants_eV": {"rev-vdW-DF2": -0.23, "r²SCAN+rVV10": -0.24, "optB88-vdW": -0.27, "RPBE": -0.35, "range": "0.12 eV, 44% of their mean size (0.04 eV without RPBE)"}, "reaction_energy_eV": {"rev-vdW-DF2": -0.44, "r²SCAN+rVV10": -0.56, "optB88-vdW": -0.51, "RPBE": -0.54, "range": "0.12 eV, 23% of their mean size (0.12 eV without RPBE)", "signs": "agree"}, "rates": {"about": "By transition-state theory, at kT/h over the highest in free energy of the top and the two sides, with no tunnelling, diffusion or count of equivalent paths. Where two fragments meet, a constant is per site, and is to be multiplied by both coverages. The adsorbate's atoms vibrate harmonically on a rigid slab, with imaginary modes and those under 50 cm⁻¹ raised to that, which understates the entropy of what is loosely bound.", "°C": [200, 300, 400], "forward": "In every method its free energy only falls, so it's at the theory's ceiling of kT/h, about 1e13 per s.", "backward": {"rev-vdW-DF2_zero_point_change_to_the_top_eV": -0.07, "rev-vdW-DF2_prefactor_over_the_top_at_300_°C_per_s": "2.9e+12", "log10_rate_constant_per_s": {"rev-vdW-DF2": [8.8, 9.7, 10.4], "r²SCAN+rVV10": [7.6, 8.7, 9.5], "optB88-vdW": [8.1, 9.1, 9.9], "RPBE": [7.8, 8.9, 9.7], "range": [1.2, 1.0, 0.9], "range_without_RPBE": [1.2, 1.0, 0.9]}}}, "in_rev-vdW-DF2": {"apart": {"H2O*": "O to 1 Mo", "O*": "O to 4 Mo", "OH*": "O to 2 Mo"}, "along_the_path": {"before": {"eV_against_the_top_on_the_structures_mesh": 0.0, "parting_O1–H2_Å": 1.07, "forming_H2–O4_Å": 1.43, "bonded": "O to 1 Mo; O to 2 Mo"}, "top": {"eV_against_the_top_on_the_structures_mesh": 0.0, "parting_O1–H2_Å": 1.13, "forming_H2–O4_Å": 1.32, "bonded": "O to 1 Mo; O to 2 Mo"}, "after": {"eV_against_the_top_on_the_structures_mesh": -0.26, "parting_O1–H2_Å": 1.93, "forming_H2–O4_Å": 0.99, "bonded": "O to 1 Mo; O to 2 Mo"}}, "at_the_top": {"bonds_to_the_slab_Å": {"O1–Mo(s)": [2.14], "O4–Mo(s)": [2.0, 2.05]}, "own_bonds_Å": {"O1–H2": 1.13, "O1–H3": 0.97}, "bader_charge_e": -1.12, "bader_charges_e": {"O1": -1.18, "H2": 0.62, "H3": 0.56, "O4": -1.12}, "work_function_eV": {"clean": 4.27, "with_it": 4.21}, "d_band_centre_of_the_bonded_atoms_when_clean_eV": -0.13, "largest_move_of_a_slab_atom_Å": 0.13, "wavenumbers_cm-1": "314i 89 167 271 394 437 464 689 958 1230 1552 3670", "structure_Å": "O1 0.00 0.00 2.04; H2 -0.54 -0.97 1.82; H3 0.85 -0.20 2.48; O4 -1.23 -1.92 1.22; Mo(s) 0.20 0.89 0.11; Mo(s) -1.53 -1.10 -0.64; Mo(s) -0.70 -3.49 0.09"}}, "notes": ["In rev-vdW-DF2, r²SCAN+rVV10, optB88-vdW, RPBE the top lies below the reactants or the products, so the barrier is only the rise to the higher of those."], "notes_on_the_results": {"doubts": ["The minimum just before the top, with the reactants side by side, lies 0.25 eV below them apart, so the barrier from there is that much higher."]}, "run_times": ["a search for a fragment's poses with the learned potential PET-MAD (87 atoms): 173 s on 16 vCPUs (AMD EPYC).", "a search for a step's saddles with the learned potential PET-MAD (88 atoms): 1,463 s on 16 vCPUs (Intel Xeon).", "rev-vdW-DF2 search for a saddle and its ends in our DFT code, with the learned potential PET-MAD choosing the steps (88 atoms): 927 s on 16 vCPUs (Intel Xeon).", "rev-vdW-DF2 relaxation of a slab in our DFT code (84 atoms): 71 s on 16 vCPUs (Intel Xeon).", "rev-vdW-DF2 single point on a slab in our DFT code, with a search for lower electronic states, 3 runs (84 to 88 atoms): 55 to 929 s each on 16 vCPUs (AMD EPYC, Intel Xeon).", "r²SCAN+rVV10 single point on a slab in our DFT code, with a search for lower electronic states, 2 runs (84 to 88 atoms): 183 to 252 s each on 16 vCPUs (AMD EPYC).", "optB88-vdW single point on a slab in our DFT code, with a search for lower electronic states, 2 runs (84 to 88 atoms): 78 to 81 s each on 16 vCPUs (AMD EPYC, Intel Xeon).", "RPBE single point on a slab in our DFT code, with a search for lower electronic states, 2 runs (84 to 88 atoms): 144 to 168 s each on 16 vCPUs (Intel Xeon).", "searches for saddles and their ends with a learned potential, and not DFT (88 atoms): 8 s on one shared H100.", "rev-vdW-DF2 force constants of an adsorbate by finite differences in our DFT code (88 atoms): 2,055 s on 16 vCPUs (Intel Xeon)."]}